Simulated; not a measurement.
{"formula": "Ag3In", "space_group": "P6_3/mmc", "property": "electric field gradients and quadrupole couplings", "method": {"name": "r²SCAN", "program": "dft", "known_error": "In our tests on 74 crystals, 83 quadrupole couplings of various elements lay typically 10% from the measured ones, and within 25% four times in five, though small ones can be far off."}, "notes": ["The gradients are for atoms at rest. Vzz is the tensor's principal value of largest size. A coupling is the size of eQVzz/h, for the isotope's tabulated quadrupole moment Q (Stone, IAEA, INDC(NDS)-0833, 2021).", "Spin–orbit coupling is left out, which can move the gradients at and beside In. In our tests it moved some heavy elements' by next to nothing, and Bi's in Bi₂Se₃ by over half."], "caution": "Some of these results are doubtful; see the notes after them.", "values": {"sites": {"Ag": {"Vzz_1e21_V_per_m2": 1.0, "asymmetry": 0.75}, "In": {"Vzz_1e21_V_per_m2": -0.48, "asymmetry": 0.0, "Vzz_axis": "along c", "isotope": "115In", "quadrupole_coupling_size_MHz": 8.91, "highest_NQR_line_MHz": 1.48}}}, "structure": {"cell": {"a": 5.944, "c": 4.797}, "sites": [["Ag", "6h", 0.8354, 0.6708, 0.25], ["In", "2c", "1/3", "2/3", 0.25]], "relaxed_in": "r²SCAN", "starting_structure": "a calculated one from the Alexandria database"}, "ground_state": {"method": "r²SCAN", "program": "dft", "energy_above_hull_meV_per_atom": 0, "magnetic_order": "none"}, "notes_on_the_results": {"notes": ["By Löwdin's projections, In's p orbital along the axis of Vzz holds 0.91 electrons, and the two across it 0.89 each on average. These counts move charge from anions to cations, so they compare only between sites with like neighbours, and to about 0.03 electron. In our tests an imbalance of under 0.2 electron followed the gradient poorly.", "At Ag, a coarser mesh of k-points may change the gradient by up to a quarter, or by 0.04 × 10²¹ V/m² where it is small."]}, "run_times": {"this_property": ["r²SCAN single point with electric field gradients (8 atoms, 3,332 k-points): 6 s on 16 vCPUs (AMD EPYC).", "r²SCAN single point with electric field gradients (8 atoms, 1,573 k-points): 12 s on 4 vCPUs (AMD EPYC).", "r²SCAN single point (8 atoms, 891 k-points): 29 s on 4 vCPUs (Intel Xeon).", "Together these used 4.3 vCPU-minutes."]}}